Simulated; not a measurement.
{"series": "XPS lines: Impurities in place of the oxide's cation at interface 1, in a stack of monoclinic HfO₂(010) between W(110) electrodes with 5.6 more O per nm², by the element", "what_changes": "the element. The atom with the hole differs too, as each member says", "about": "These values are gathered from the members' own records, and the series may have further members that aren't given here. A pair of members is compared in the methods that have both. The methods disagree on it if two put it in opposite orders, each by more than any stated margin, and it's otherwise too close to tell if one is within that margin. Signs are counted likewise. A percentage is null where the mean size is within the margin. Agreement between methods doesn't show that they're right.", "quantities": [{"quantity": "the change that the defect makes in an atom's O 1s binding energy, in eV", "methods_and_checks": ["XPS binding energies by ΔSCF in VASP 6.6.1, with plane waves to 420 eV and PAW potentials, in the meta-GGA r²SCAN, the meta-GGA LAK and the GGA PBEsol, each self-consistent. A binding energy is the total energy with one core electron taken from one atom, less the ground state's, with the atoms held. The valence electrons relax about the hole. The hole is spherical and has no spin, and the other core electrons are frozen, so there are no multiplets, spin–orbit splittings, satellites or widths. The structures were relaxed beforehand in our DFT code's r²SCAN. The runs have the one k-point (¼, ¼, 0), 0.2 eV of Gaussian smearing and no spin. The electron goes to the Fermi level, so the cell stays neutral. The hole's periodic images are removed by this study's own model of a Gaussian charge between grounded plates, with the oxide's calculated optical permittivity. The metal's electrons screen the hole, partly on its own atom, whose gain is counted in the bands within about 1 eV of the Fermi level. Holes are made only in the metal and within about 5.5 Å of it, since in so small a cell a further one and its images can pull the oxide's conduction band down to the Fermi level. The defect has the lowest form that a search found near its site, from starts that were built by rule or proposed by learned potentials. It's named as it was built, and its bonds show what it became. Only a few of the added and near atoms have a hole. Most near ones were picked for a bond to an added atom or for the largest change of their potential in our DFT code, so they aren't typical. The Fermi level sets its charge. Its own images are removed by that model too, with the static permittivity and a charge that is fitted to the far atoms' levels. Each binding energy is calculated as a difference from the same line in a gas, and put on an absolute scale by the measured O 1s at 539.9 eV in H₂O (as given in Huang, J. Chem. Theory Comput., 20, 7990, 2024). A shift uses no measured value. Against measurements, this study's HSE06 values (r²SCAN's at metals) were off on average by 0.32 eV (28.4%) in 55 shifts of atoms at interfaces or defects (with the right sign in 50 of the 51 of 0.3 eV or more), 0.33 eV (12.1%) in 16 shifts between layers (with the right sign in 16 of the 16 of 0.3 eV or more) and 0.42 eV (42% of a typical shift of 1 eV) in 38 lines counted from another element's or from a metal's Fermi level. Our marks are 25% with nine right signs in ten for each of the first two groups, and 0.5 eV for the third. By those, the first misses. Without GeO₂'s values, whose miss led us to change Ge's PAW file, the first group was 0.29 eV (26.6%) off, and the first misses. 49 more measured values have no calculated one. A measured peak's assignment to a bonding is itself often inferred, and some were measured on another shell, as Ga's and Ge's 3d. Of the shifts in the first two groups, O's 12 were 0.50 eV (32.1%) off. As a test of the frozen core, HSE06's shifts between gas molecules were set against all-electron ΔSCF in PySCF: O 1s was, on average over 15 shifts, 0.02 eV (1%) off. Each value is one atom's, in one small model, and atoms of one bonding differ by a few tenths of an eV in a glass. The core is frozen but for the hole."], "members": [{"member": "Al in place of Hf (built at Hf85), 3.0 Å into the monoclinic HfO₂(010) from the electrode's outer plane at interface 1: O82, bonded to the added Al, with bonds to one Al, one Hf and one W", "r²SCAN": -0.29, "LAK": -0.27, "PBEsol": -0.27}, {"member": "Al in place of Hf (built at Hf85), 3.0 Å into the monoclinic HfO₂(010) from the electrode's outer plane at interface 1: O83, bonded to the added Al, with bonds to two W, one Al and one Hf", "r²SCAN": -0.43, "LAK": -0.41, "PBEsol": -0.43}, {"member": "La in place of Hf (built at Hf85), 2.7 Å into the monoclinic HfO₂(010) from the electrode's outer plane at interface 1: O81, bonded to the added La, with bonds to two W, one Hf and one La", "note": "With the defect, O82 lies 1.6 Å from its own site in the clean stack; 9 bonds beyond the defect's own atoms have formed or broken, so the changes include a rearrangement of the stack.", "r²SCAN": -0.59, "LAK": -0.58, "PBEsol": -0.6}, {"member": "La in place of Hf (built at Hf85), 2.7 Å into the monoclinic HfO₂(010) from the electrode's outer plane at interface 1: O82, 3.2 Å from the defect's centre, with bonds to three W", "note": "With the defect, O82 lies 1.6 Å from its own site in the clean stack; 9 bonds beyond the defect's own atoms have formed or broken, so the changes include a rearrangement of the stack.", "r²SCAN": 0.2, "LAK": 0.22, "PBEsol": 0.24}, {"member": "Si in place of Hf (built at Hf85), 2.0 Å into the monoclinic HfO₂(010) from the electrode's outer plane at interface 1: O97, 3.0 Å from the defect's centre, with bonds to three Hf", "note": "With the defect, 9 bonds beyond the defect's own atoms have formed or broken, so the changes include a rearrangement of the stack.", "r²SCAN": -0.71, "LAK": -0.71, "PBEsol": -0.65}], "agreement": {"margin": 0.1, "all methods": {"on_each_member's_sign": {"agree": 5, "disagree": 0}, "on_each_pair's_order": {"agree": 9, "disagree": 0, "too_close_to_tell": 1}}, "LAK against r²SCAN": {"on_each_member's_sign": {"agree": 5, "disagree": 0}, "on_each_pair's_order": {"agree": 10, "disagree": 0}, "mean_difference": 0.014, "mean_absolute_difference_as_percent_of_the_mean_size": 3.2, "mean_absolute_difference_in_changes_between_members_as_percent_of_their_mean_size": 2.4}, "PBEsol against r²SCAN": {"on_each_member's_sign": {"agree": 5, "disagree": 0}, "on_each_pair's_order": {"agree": 9, "disagree": 0, "too_close_to_tell": 1}, "mean_difference": 0.022, "mean_absolute_difference_as_percent_of_the_mean_size": 5.9, "mean_absolute_difference_in_changes_between_members_as_percent_of_their_mean_size": 8.5}}}]}